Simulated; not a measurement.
{"formula": "Ba2Lu(BO3)2Cl", "space_group": "P2_1/m", "property": "effective masses", "method": {"name": "r²SCAN without spin–orbit coupling or phonons, as the bare bands' conductivity masses, averaged over each edge's carriers at 300 K", "program": "The DFT code and BoltzTraP2 26.3.1", "known_error": "We have no test on bands as narrow as its holes', whose masses depend strongly on the functional, and whose real carriers often hop as small polarons, while in our tests the electrons' masses of 12 semiconductors were 8% off HSE06's."}, "notes": ["A carrier's mass is the harmonic mean over directions.", "The distance to the next band is the least at one k-point, among the states within 0.1 eV of the edge.", "r²SCAN puts lutetium's filled 4f level too high, so it may form the valence top here or mix into it, where a real crystal's doesn't.", "Coordinates of k are in the reciprocal axes of the conventional cell.", "The remaining notes are on the crystal's structure and ground state.", "The gap in r²SCAN is typically 20 to 30% too narrow, by our tests."], "structure": {"cell": {"a": 6.388, "b": 5.271, "c": 11.229, "beta": 96.27}, "sites": [["Ba", "2e", 0.0903, 0.25, 0.2036], ["Ba", "2e", 0.3445, 0.25, 0.5771], ["Lu", "2e", 0.3488, 0.25, 0.9151], ["B", "2e", 0.6223, 0.25, 0.2707], ["B", "2e", 0.7902, 0.25, 0.9292], ["O", "2e", 0.4769, 0.25, 0.3521], ["O", "2e", 0.9952, 0.25, 0.9094], ["O", "4f", 0.2933, 0.5259, 0.7669], ["O", "4f", 0.3265, 0.5299, 0.064], ["Cl", "2e", 0.8522, 0.25, 0.5874]], "relaxed_in": "r²SCAN", "starting_structure": "a calculated one from the Materials Project"}, "values": {"electron_mass_mₑ": 1.0, "electron_masses_by_direction_mₑ": {"at 3° from c": 0.78, "at 3° from the normal to the bc plane": 1.1, "along b": 1.4}, "electron_density_of_states_mass_mₑ": 1.4, "effective_density_of_conduction_states_at_300_K_per_cm3": 4.2e+19, "conduction_bottom_at": "Γ", "distance_to_the_next_conduction_band_eV": 0.01, "hole_mass_mₑ": 3.8, "hole_masses_by_direction_mₑ": {"along b": 2.1, "at 24° from [10−1]": 3.8, "at 7° from [101]": 22}, "hole_density_of_states_mass_mₑ": 4.9, "effective_density_of_valence_states_at_300_K_per_cm3": 2.7e+20, "valence_top_at": "zone-boundary point k = (0.5, 0, 0)", "distance_to_the_next_valence_band_eV": 0.03}, "ground_state": {"method": "r²SCAN", "program": "dft", "energy_above_hull_meV_per_atom": 0, "magnetic_order": "none"}, "run_times": {"this_property": ["r²SCAN single point with band energies, 5 runs (24 atoms, 24 k-points): from 53 s (bands at 46 k-points) to 85 s (bands at 320 k-points) on 16 vCPUs (Intel Xeon), summing to 5.4 min.", "r²SCAN single point with band energies, 2 runs (24 atoms, 24 k-points): 21 s (bands at 1 k-point) and 26 s (bands at 5 k-points) on 4 vCPUs (Intel Xeon).", "BoltzTraP2, band interpolation and Boltzmann transport (24 atoms, 6 bands, 537 irreducible k-points): 14 s on 4 vCPUs (AMD EPYC).", "Together these used 91 vCPU-minutes."]}}